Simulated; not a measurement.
{"formula": "Ag13(AsO4)3I4", "space_group": "P2_1/m", "property": "orbital make-up of the electronic states", "method": {"name": "r²SCAN, with Löwdin's projections of the states", "program": "our DFT code", "known_error": "In our tests on 61 crystals, our DFT code and VASP agreed within 0.05 eV on a centre and 1 point on a share nine times in ten, but another choice of orbitals often changes a share by 10 to 60% of itself, and typically moves a centre by 0.1 eV, or by 0.3 for an early metal's d and 0.7 for a metal's p."}, "notes": ["Our DFT code projects the states on free atoms' orbitals, made orthogonal by Löwdin's method, and our own script averages over energy, so counts and shares are approximate.", "A shell's centre is the mean energy of the middle 80% of its filled states, over all its element's atoms, and its marks are the means around their 10% and 90% points. Its count includes its share of the bonds, so a formally empty shell has one too.", "What a shell has below the lowest energy that is counted, as in the 2s bands of N, O and F, is left out, so its count can be short.", "Energies are from the valence-band top, and states are counted down to −12 eV, or −17 for As 4s. A shell may have gaps between its marks, so its centre is a mean and needn't be a level. Weight in a distant band can pull a mark far out, and the centre too.", "The shares of the highest filled and the lowest empty state are means over any states that are degenerate with them. Those within 0.3 eV can differ, since a flatter band nearby can outweigh that state.", "These states are calculated without spin–orbit coupling, which would split I 5p.", "The remaining notes are on the crystal's structure and ground state.", "r²SCAN puts Cu's and Ag's filled d levels too high, so such a compound's gap is typically 0.8 to 1.5 eV too narrow, and can close."], "caution": "Some of these results are doubtful; see the notes after them.", "values": {"filled_shells": {"Ag 4d": {"electrons_per_atom": 9.9, "centre_eV": -2.51, "lower_mark_eV": -4.1, "upper_mark_eV": -1.1}, "As 4s": {"electrons_per_atom": 0.5, "centre_eV": -9.38, "lower_mark_eV": -9.5, "upper_mark_eV": -7.7}, "As 4p": {"electrons_per_atom": 1.2, "centre_eV": -5.72, "lower_mark_eV": -6.3, "upper_mark_eV": -2.4}, "O 2p": {"electrons_per_atom": 5.0, "centre_eV": -3.61, "lower_mark_eV": -6.6, "upper_mark_eV": -0.9}, "I 5p": {"electrons_per_atom": 5.3, "centre_eV": -2.86, "lower_mark_eV": -4.7, "upper_mark_eV": -0.5}}, "shares_within_0.3_eV_of_the_valence_band_top_percent": {"Ag 4d": 41, "I 5p": 38, "O 2p": 18, "the rest": 2}, "shares_within_0.3_eV_of_the_conduction_band_bottom_percent": {"I 5p": 10, "Ag 4d": 6, "O 2p": 5, "As 4s": 4, "the rest": 74}, "shares_of_the_highest_filled_state_percent": {"I 5p": 39, "Ag 4d": 38, "O 2p": 21, "the rest": 1}, "shares_of_the_lowest_empty_state_percent": {"I 5p": 8, "Ag 4d": 7, "As 4s": 4, "O 2p": 3, "the rest": 79}}, "structure": {"cell": {"a": 9.506, "b": 7.041, "c": 17.584, "beta": 90.43}, "sites": [["Ag", "2e", 0.0339, 0.25, 0.1132], ["Ag", "2e", 0.2804, 0.25, 0.8384], ["Ag", "2e", 0.943, 0.25, 0.4018], ["Ag", "4f", 0.0271, 0.5435, 0.7484], ["Ag", "4f", 0.2339, 0.029, 0.9774], ["Ag", "4f", 0.281, -0.0132, 0.4513], ["Ag", "4f", 0.3565, 0.0463, 0.6562], ["Ag", "4f", 0.3829, 0.5318, 0.1708], ["As", "2e", 0.0683, 0.25, 0.5725], ["As", "2e", 0.6844, 0.25, 0.1765], ["As", "2e", 0.9345, 0.25, 0.8962], ["O", "2e", 0.0327, 0.25, 0.8151], ["O", "2e", 0.0406, 0.25, 0.974], ["O", "2e", 0.1505, 0.25, 0.4864], ["O", "2e", 0.5094, 0.25, 0.1614], ["O", "2e", 0.7795, 0.25, 0.0943], ["O", "2e", 0.8936, 0.25, 0.5566], ["O", "4f", 0.1214, 0.0558, 0.6229], ["O", "4f", 0.1664, 0.5497, 0.103], ["O", "4f", 0.2675, 0.5514, 0.7741], ["I", "2e", 0.2108, 0.25, 0.2793], ["I", "2e", 0.4836, 0.25, 0.9525], ["I", "2e", 0.5425, 0.25, 0.4433], ["I", "2e", 0.6026, 0.25, 0.6866]], "relaxed_in": "r²SCAN", "starting_structure": "a calculated one from the Materials Project"}, "ground_state": {"method": "r²SCAN", "program": "our DFT code", "energy_above_hull_meV_per_atom": 8, "magnetic_order": "none"}, "notes_on_the_results": {"notes": ["The rest of the states lies in shells that aren't named, such as most elements' outer s, or in no orbital, as between the atoms. At the conduction-band bottom it is so large that the named shells are a poor description. Most metals' empty p shells aren't projected on, so their neighbours' counts and shares take in part of that weight."]}, "run_times": {"this_property": ["Our DFT code, r²SCAN single point with density of states (64 atoms, 36 k-points, 192-point k-mesh for the density of states): 17 min on 16 vCPUs (Intel Xeon)."]}}